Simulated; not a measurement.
{"formula": "LaBiAl2O6", "space_group": "Imm2", "property": "spontaneous polarisation and its reversal", "method": {"name": "r²SCAN, by the Berry phase along a path from a relaxed non-polar structure, at 0 K", "program": "The DFT code, with our own scripts for that structure, the path, the branch and the barrier", "known_error": "In our tests on 22 ferroelectric phases, the polarisation at 0 K was typically 28% from the one measured at finite temperature and usually too high, by half or more in all five with barriers under 5 meV per atom. At worst it was 6.6 times the measured one in SrBi₂Ta₂O₉ and 3.5 times in Sn₂P₂S₆, or 1.9 and 2.3 times other published values, which we took up only after seeing those misses. No measurement tests the barrier or the field."}, "notes": ["The polarisation is the change from the reference, a non-polar structure halfway to the reversed crystal, on the one branch that the Berry phase follows over 6 points of a path from there to the crystal, which are interpolated and not relaxed. It is the charge that this route carries, and one that moves other atoms, or turns whole molecules, can give another size or the opposite sign.", "The reference was relaxed with its symmetry held, and is given with its own axes, origin and order of sites.", "The shifts of the crystal's sites run from the reference to the crystal, and are measured from the mean of the O atoms.", "The reference is the top of the path. Another route could be easier.", "The ideal field comes from the path's steepest slope of the energy against the polarisation, with the whole crystal turning over at once. Real crystals switch at far lower fields, by moving the walls between domains, if they don't break down first.", "The search went on to far references, which take a large shear, or a shift of over 1.2 Å for some atom or 0.56 Å as a root mean square.", "References were sought only in the crystal's primitive cell. An antipolar order that needs a larger cell wasn't tried, and could lie far lower, even below the crystal.", "Where a cation has a lone pair, as Pb, Bi and Sn can, r²SCAN can greatly overstate the polar distortion, as it did in PbTiO₃ and Sn₂P₂S₆.", "The values leave out spin–orbit coupling.", "The remaining notes are on the crystal's structure and ground state.", "With spin–orbit coupling a gap in r²SCAN is usually too narrow, so it needn't be nearer the real one than the gap without."], "caution": "Some of these results are doubtful; see the notes after them.", "structure": {"cell": {"a": 5.377, "b": 7.542, "c": 5.423}, "sites": [["La", "2a", 0, 0, 0], ["Bi", "2b", 0, 0.5, 0.0525], ["Al", "4d", 0, 0.2464, 0.4907], ["O", "2a", 0, 0, 0.4446], ["O", "2b", 0, 0.5, 0.4931], ["O", "8e", 0.2455, 0.273, 0.2273]], "relaxed_in": "r²SCAN", "starting_structure": "a calculated one, made by putting other elements into a structure from the Materials Project or the Crystallography Open Database and relaxing it with the learned potential PET-OMat"}, "values": {"spontaneous_polarisation_μC_per_cm2": 51.8, "switching_barrier_upper_bound_meV_per_atom": 27.2, "polar_well_depth_upper_bound_meV_per_atom": 27.2, "ideal_switching_field_upper_bound_MV_per_cm": 12.1, "its_components_along_the_axes_μC_per_cm2": {"c": 51.8}, "quanta_between_branches_μC_per_cm2": {"c": 79.0}, "shifts_along_the_polarisation_Å": {"La": 0.14, "Bi": 0.42, "Al": 0.09, "O1": -0.16, "O2": 0.1, "O3": 0.02}, "reference_band_gap_eV": 2.71, "reference_energy_above_the_crystal_meV_per_atom": 27.2, "reference_structure": {"space_group": "Fm-3m", "cell": {"a": 7.545}, "sites": [["La", "4a", 0, 0, 0], ["Bi", "4b", 0.5, 0.5, 0.5], ["Al", "8c", 0.25, 0.25, 0.25], ["O", "24d", 0, 0.25, 0.25]]}}, "ground_state": {"method": "r²SCAN", "program": "dft", "energy_above_hull_meV_per_atom": 34, "magnetic_order": "none"}, "notes_on_the_results": {"notes": ["Those differ slightly, which adds to the error of any difference between the runs, and can by itself fail a check.", "The path has a gap at every point that was calculated.", "A far one, in space group C2/m, lies 828 meV per atom above the crystal. It gives no polarisation, since it has no gap, or one under 0.15 eV, in r²SCAN (whose gaps are usually too narrow).", "The remaining notes are on the crystal's structure and ground state.", "The crystal's relaxation began in space group Cm with 10 atoms in the primitive cell, and ended within 0.03 Å of the higher symmetry of space group Imm2.", "Without spin–orbit coupling, a wide gap in r²SCAN of an oxide of Bi is typically within about 10% of the measured edge of absorption."]}, "run_times": {"this_property": ["r²SCAN relaxation, 3 runs (10 atoms): from 8 s (7×7×7 k-mesh, 2 steps) to 21 s (75 k-points, 10 steps) on 4 vCPUs (AMD EPYC), summing to 42 s.", "r²SCAN relaxation, 2 runs (10 atoms): 8 s (150 k-points, 5 steps) and 10 s (288 k-points, 4 steps) on 16 vCPUs (AMD EPYC).", "r²SCAN single point with band energies, 2 runs (10 atoms, 5×5×5 k-mesh): 6 s (bands at 7 k-points) and 8 s (bands at 61 k-points) on 4 vCPUs (AMD EPYC).", "r²SCAN single point with Berry-phase polarisation (10 atoms, 5×5×5 k-mesh): 8 s on 4 vCPUs (AMD EPYC).", "r²SCAN single point with Berry-phase polarisation, 5 runs (10 atoms, 5×5×5 k-mesh): 8 to 10 s each on 4 vCPUs (AMD EPYC), summing to 47 s.", "r²SCAN single point (10 atoms, 648 k-points): 11 s on 16 vCPUs (AMD EPYC).", "Together these used 15 vCPU-minutes."]}}